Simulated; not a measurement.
{"formula": "LaCu2In", "space_group": "Fm-3m", "property": "plasma frequency and Fermi velocity", "method": {"name": "r²SCAN", "program": "The DFT code and BoltzTraP2 26.3.1", "known_error": "In our tests on 28 metals, its plasma frequencies missed the measured ones by 13% in the median and were mostly too high, most of all in the magnets Fe and FeSn, at 1.7 and 2.6 times the measured."}, "notes": ["BoltzTraP2 interpolated the bands from 560 irreducible k-points. The sums over the Fermi surface are at 300 K, without spin–orbit coupling. The plasma frequency is Drude's, unscreened. All electrons are taken to have one mean free path λ, which isn't calculated. Correlations that make electrons heavier are left out.", "The remaining notes are on the crystal's structure and ground state.", "A real form can lie above another if it is made at high pressure or temperature. DFT can also misrank two forms, as r²SCAN puts rutile above anatase, and hcp Co above bcc."], "structure": {"cell": {"a": 6.852}, "sites": [["La", "4a", 0, 0, 0], ["Cu", "8c", 0.25, 0.25, 0.25], ["In", "4b", 0.5, 0.5, 0.5]], "relaxed_in": "r²SCAN", "starting_structure": "a measured one from the Crystallography Open Database"}, "values": {"plasma_frequency_eV": 4.13, "rms_fermi_velocity_1e5_m_per_s": 6.11, "resistivity_times_mean_free_path_1e-16_ohm_m2": 18.3}, "ground_state": {"method": "r²SCAN", "program": "dft", "energy_above_hull_meV_per_atom": 67, "magnetic_order": "none"}, "notes_on_the_results": {"notes": ["The remaining notes are on the crystal's structure and ground state.", "Another structure of this formula, one from Alexandria in space group Pmma, lies 32 meV per atom below the crystal."]}, "run_times": {"this_property": ["r²SCAN single point with band energies, 7 runs (4 atoms, 8×8×8 k-mesh): from 5 s (bands at 45 k-points) to 13 s (bands at 560 k-points) on 4 vCPUs (AMD EPYC), summing to 57 s.", "BoltzTraP2, band interpolation and Boltzmann transport, 4 runs (4 atoms, 4 bands): from 8 s (104 irreducible k-points) to 13 s (560 irreducible k-points) on 4 vCPUs (Intel Xeon), summing to 41 s.", "Together these used 6.5 vCPU-minutes."]}}